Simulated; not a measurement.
{"formula": "Mn5Pd4Au", "space_group": "P4/mmm", "property": "relaxed structure and formation energy", "method": {"name": "r²SCAN", "program": "dft", "known_error": "On magnetic metals in our tests, it missed measured formation enthalpies by 0.08 eV per atom and volumes by 2% on average. Its competing phases and elements may have used any of our builds. Put on one zero, their energies agreed within 0.13 meV per atom in nine of ten, but about one magnetic run in fifty ended in another state."}, "notes": ["The values with spin–orbit coupling rest on a further run, with no atom moved and the spins started along c. All the others leave it out.", "The hull is built from a list of measured and predicted phases of these elements, in the same method. Most of those were relaxed by a learned potential and then loosely by DFT, which in a few left the potential's cell as it was.", "In our tests the cohesive energies of 22 transition metals missed by 0.4 eV per atom on average, and a compound carries its elements' errors in proportion.", "The states at the Fermi level are averaged over about 0.1 eV.", "A label such as Mn1 counts that element's sites, in the structure's order.", "The formation energy is relative to antiferromagnetic δ-Mn (lower in r²SCAN than its usual form), fcc Pd (ferromagnetic in r²SCAN, unlike the real metal; the moments lower that metal by about 10 meV per Pd atom) and fcc Au.", "Our list of phases has no other structure of this formula, so none was compared.", "r²SCAN can give a metal moments that are too large, or that the real one lacks, and can choose the wrong order.", "r²SCAN's large moments on Mn made several metals' volumes over 5% too large in our tests."], "caution": "Some of these results are doubtful; see the notes after them.", "structure": {"cell": {"a": 2.865, "c": 18.323}, "sites": [["Mn", "1a", 0, 0, 0], ["Mn", "2g", 0, 0, 0.1961], ["Mn", "2g", 0, 0, 0.3927], ["Pd", "2h", 0.5, 0.5, 0.0981], ["Pd", "2h", 0.5, 0.5, 0.2943], ["Au", "1d", 0.5, 0.5, 0.5]], "relaxed_in": "r²SCAN", "before_relaxation": {"source": "a calculated one from the Alexandria database", "space_group": "P4/mmm", "cell": {"a": 3.265, "c": 14.344}, "sites": [["Mn", "1a", 0, 0, 0], ["Mn", "2g", 0, 0, 0.1975], ["Mn", "2g", 0, 0, 0.3932], ["Pd", "2h", 0.5, 0.5, 0.0991], ["Pd", "2h", 0.5, 0.5, 0.2976], ["Au", "1d", 0.5, 0.5, 0.5]]}}, "values": {"formation_energy_eV_per_atom": -0.492, "energy_above_hull_meV_per_atom": 13, "cohesive_energy_eV_per_atom": 4.09, "band_gap_eV": 0.0, "states_at_fermi_level_per_eV_per_atom": 0.19, "unenhanced_sommerfeld_coefficient_mJ_per_K2_per_mol_of_atoms": 0.46, "density_g_per_cm3": 9.9, "volume_Å3_per_atom": 15.04, "magnetic_order": "antiferromagnetic", "kind_of_order_is_decided_in_this_method": true, "net_moment_μB_per_formula_unit": 0.0, "formation_energy_with_spin_orbit_eV_per_atom": -0.493, "band_gap_with_spin_orbit_eV": 0.0, "states_at_fermi_level_with_spin_orbit_per_eV_per_atom": 0.2, "dimensions_of_bonding": 3, "is_polar": false, "nearest_neighbours_Å": {"Mn–Pd": 2.71, "Mn–Au": 2.82}, "neighbours": {"Mn1": "8 Pd at 2.71 Å and 4 Mn at 2.87 Å [cuboctahedron]", "Mn2": "8 Pd at 2.71 Å and 4 Mn at 2.87 Å [cuboctahedron]", "Mn3": "4 Pd at 2.71 Å, 4 Au at 2.82 Å and 4 Mn at 2.87 Å [cuboctahedron]", "Pd1": "8 Mn at 2.71 Å and 4 Pd at 2.87 Å [cuboctahedron]", "Pd2": "8 Mn at 2.71 Å and 4 Pd at 2.87 Å [cuboctahedron]", "Au": "8 Mn at 2.82 Å and 4 Au at 2.87 Å [cuboctahedron]"}, "shortest_distances_of_other_pairs_Å": {"Pd–Au": 3.77}, "lowest_mixture_of_other_formulas": [{"formula": "MnPd", "space_group": "P4/mmm", "share_of_atoms": 0.8, "formation_energy_eV_per_atom": -0.544, "structure_is_from": "the Materials Project"}, {"formula": "MnAu", "space_group": "P4/mmm", "share_of_atoms": 0.2, "formation_energy_eV_per_atom": -0.345, "structure_is_from": "the Materials Project"}], "energy_above_that_mixture_meV_per_atom": 13}, "notes_on_the_results": {"notes": ["DFT reaches this structure both by itself and after a learned potential has taken the relaxation's first steps. No distortion of lower symmetry was looked for, except any that an order of spins or orbitals brings, so the crystal may be unstable against one.", "The crystal's relaxation moved far from the starting structure.", "Its electrons could fill whole bands, but these overlap the next by at least 1.29 eV."]}, "run_times": {"relaxation_and_ground_state": ["The learned potential PET-OMat, first guess at the structure, which DFT may not use (10 atoms): 8 s on 4 vCPUs (Intel Xeon).", "r²SCAN single point, 27 runs (spin-polarised): from 14 s (10 atoms, 64 k-points) to 56 s (10 atoms, 576 k-points) on 4 vCPUs, summing to 13 min.", "r²SCAN single point, 32 runs (20 atoms, spin-polarised): from 8 s (162 k-points, light settings) to 58 s (200 k-points, light settings) on 16 vCPUs, summing to 11 min.", "r²SCAN relaxation, 20 runs (spin-polarised): from 13 s (10 atoms, 288 k-points, 6 steps) to 2.2 min (20 atoms, 288 k-points, 5 steps) on 16 vCPUs, summing to 14 min.", "r²SCAN relaxation, 2 runs (10 atoms, 98 k-points, spin-polarised): 20 s (2 steps) and 42 s (9 steps) on 4 vCPUs (Intel Xeon).", "r²SCAN single point with band energies (20 atoms, 288 k-points, bands at 95 k-points, spin-polarised): 59 s on 16 vCPUs (Intel Xeon).", "r²SCAN single point with density of states (20 atoms, 81 k-points, 648-point k-mesh for the density of states, spin-polarised): 28 s on 16 vCPUs (AMD EPYC).", "r²SCAN+SOC single point with density of states (20 atoms, 81 k-points, 648-point k-mesh for the density of states): 98 s on 16 vCPUs (AMD EPYC).", "Together these used 8.5 vCPU-hours."]}}